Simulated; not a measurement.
{"formula": "Bi4CoFe3O12", "space_group": "P1", "property": "relaxed structure and formation energy", "method": {"name": "r²SCAN+U (U = 2.3 eV on Co and 2.5 eV on Fe)", "program": "dft", "known_error": "On oxides and halides with a U in our tests, it missed measured formation enthalpies by 0.03 eV per atom and volumes by 1% on average. Its competing phases and elements may have used any of our builds. Put on one zero, their energies agreed within 0.13 meV per atom in nine of ten, but about one magnetic run in fifty ended in another state."}, "notes": ["DFT took every step of the relaxation. No distortion of lower symmetry was looked for, except any that an order of spins or orbitals brings, so the crystal may be unstable against one.", "The values with spin–orbit coupling rest on a further run, with no atom moved and the spins started along c. All the others leave it out. In our tests on four compounds of Pb, formation energies lay 0.12 eV per atom below measured enthalpies on average without the coupling, and 0.03 below with it.", "The hull is built from a list of measured and predicted phases of these elements, in the same method. Most of those were relaxed by a learned potential and then loosely by DFT, which in a few left the potential's cell as it was.", "The energies of the metals with a U, and of O₂, F₂ and Cl₂, each have a shift that is fitted to measured formation enthalpies.", "A label such as Bi1 counts that element's sites, in the structure's order.", "The formation energy is relative to rhombohedral Bi, Co's fitted energy, Fe's fitted energy and O₂'s fitted energy.", "In our tests on oxides, the gap in r²SCAN with a U missed measured ones by 0.5 eV on average, and was about as often too wide as too narrow.", "With spin–orbit coupling a gap in r²SCAN+U is usually too narrow, so it needn't be nearer the real one than the gap without.", "r²SCAN+U can choose the wrong magnetic order, or give one to a crystal that really has none."], "caution": "Some of these results are doubtful; see the notes after them.", "structure": {"cell": {"a": 5.992, "b": 5.309, "c": 9.816, "alpha": 75.17, "beta": 86.23, "gamma": 63.46}, "sites": [["Bi", "1a", 0, 0, 0], ["Bi", "1a", 0.2527, 0.2583, 0.2528], ["Bi", "1a", 0.523, 0.4577, 0.5037], ["Bi", "1a", 0.7637, 0.7062, 0.7566], ["Co", "1a", 0.6628, 0.6189, 0.0914], ["Fe", "1a", 0.173, 0.1101, 0.5898], ["Fe", "1a", 0.4185, 0.3517, 0.8379], ["Fe", "1a", 0.9223, 0.8813, 0.3381], ["O", "1a", 0.1457, 0.469, 0.431], ["O", "1a", 0.1499, 0.9776, 0.4249], ["O", "1a", 0.1139, 0.4327, -0.0834], ["O", "1a", 0.3763, 0.7163, 0.1721], ["O", "1a", 0.406, 0.2023, 0.6751], ["O", "1a", 0.3896, 0.701, 0.6855], ["O", "1a", 0.6206, 1.0342, 0.4208], ["O", "1a", 0.6481, 0.4431, 0.9323], ["O", "1a", 0.652, 0.9401, 0.9292], ["O", "1a", 0.8979, 0.7117, 0.1812], ["O", "1a", 0.9067, 0.2086, 0.175], ["O", "1a", 0.8663, 0.2407, 0.6706]], "relaxed_in": "r²SCAN+U (U = 2.3 eV on Co and 2.5 eV on Fe)", "before_relaxation": {"source": "a calculated one from the Materials Project", "space_group": "P1", "cell": {"a": 5.656, "b": 5.719, "c": 9.683, "alpha": 73.92, "beta": 75.67, "gamma": 62.41}, "sites": [["Bi", "1a", 0, 0, 0], ["Bi", "1a", 0.1885, 0.2588, 0.2616], ["Bi", "1a", 0.4696, 0.5351, 0.4908], ["Bi", "1a", 0.7157, 0.7333, 0.7701], ["Co", "1a", 0.653, 0.5226, 0.122], ["Fe", "1a", 0.1461, 0.0545, 0.6195], ["Fe", "1a", 0.4297, 0.2905, 0.8632], ["Fe", "1a", 0.8893, 0.8032, 0.367], ["O", "1a", 0.0359, 0.3991, 0.4893], ["O", "1a", 0.0684, 0.883, 0.4852], ["O", "1a", 0.1178, 0.3261, 0.0099], ["O", "1a", 0.2681, 0.6207, 0.2357], ["O", "1a", 0.3233, 0.0924, 0.7618], ["O", "1a", 0.3477, 0.6236, 0.723], ["O", "1a", 0.5321, 0.896, 0.4842], ["O", "1a", 0.621, 0.3852, 0.9701], ["O", "1a", 0.6234, 0.8382, 0.9892], ["O", "1a", 0.7789, 0.6059, 0.2611], ["O", "1a", 0.8089, 0.1409, 0.2208], ["O", "1a", 0.8162, 0.0917, 0.7566]]}}, "values": {"formation_energy_eV_per_atom": -1.463, "energy_above_hull_meV_per_atom": 18, "band_gap_eV": 2.15, "density_g_per_cm3": 7.72, "volume_Å3_per_atom": 13.48, "magnetic_order": "antiferromagnetic", "kind_of_order_is_decided_in_this_method": false, "net_moment_μB_per_formula_unit": 0.0, "formation_energy_with_spin_orbit_eV_per_atom": -1.371, "band_gap_with_spin_orbit_eV": 2.02, "dimensions_of_bonding": 3, "is_polar": true, "nearest_neighbours_Å": {"Co–O": 1.75, "Fe–O": 1.84, "Bi–O": 2.17}, "neighbours": {"Bi1, Bi3 and Bi4": "6 O at 2.17 to 2.62 Å [more O from 3.07 Å]", "Bi2": "7 O at 2.20 to 2.94 Å [1 more O at 3.25 Å]", "Co": "5 O (1 at 1.75 and 4 at 1.99 to 2.04 Å) [CoO₅ square pyramid]", "Fe1, Fe2 and Fe3": "5 O at 1.84 to 2.08 Å [FeO₅ square pyramid]", "O1 and O6": "2 Fe at 1.97 to 2.08 Å and 2 Bi at 2.22 to 2.40 Å", "O2 and O5": "2 Fe at 1.96 to 1.98 Å and 2 Bi (1 at 2.17 to 2.20 and 1 at 2.50 to 2.61 Å)", "O3, O7 and O12": "1 Fe at 1.84 to 1.85 Å and 2 Bi at 2.35 to 2.62 Å", "O4": "1 Co at 1.75 Å and 3 Bi (1 at 2.52, 1 at 2.76 and 1 at 2.94 Å)", "O8, O9, O10 and O11": "1 Fe at 1.99 to 2.02 Å, 1 Co at 1.99 to 2.04 Å and 2 Bi at 2.19 to 2.41 Å"}, "shortest_distances_of_other_pairs_Å": {"Bi–Fe": 3.25, "Bi–Co": 3.25, "Bi–Bi": 3.59, "Fe–Fe": 3.67, "Co–Fe": 3.72}, "lowest_mixture_of_other_formulas": [{"formula": "Bi2O3", "space_group": "P2_1/c", "share_of_atoms": 0.417, "formation_energy_eV_per_atom": -1.373, "structure_is_from": "the Materials Project"}, {"formula": "Fe2O3", "space_group": "R-3c", "share_of_atoms": 0.375, "formation_energy_eV_per_atom": -1.703, "structure_is_from": "the Materials Project"}, {"formula": "Co3O4", "space_group": "Fd-3m", "share_of_atoms": 0.117, "formation_energy_eV_per_atom": -1.309, "structure_is_from": "the Materials Project"}, {"formula": "Bi4O7", "space_group": "P-1", "share_of_atoms": 0.092, "formation_energy_eV_per_atom": -1.291, "structure_is_from": "the Materials Project"}], "energy_above_that_mixture_meV_per_atom": 18}, "notes_on_the_results": {"notes": ["The crystal's relaxation moved far from the starting structure.", "Through its 6 to 7 O, each Bi shares edges with 2 to 3 Bi, 0 to 2 Co and 2 to 4 Fe, and corners with 1 to 3 Bi, 0 to 2 Co and 1 to 2 Fe. Through its 5 O, Co shares edges with 4 Bi, and corners with 3 Bi and 4 Fe. Through its 5 O, Fe1 shares edges with 4 Bi, and corners with 2 Bi and 4 Fe (Fe–O–Fe 137 to 146°). Through their 5 O, Fe2 and Fe3 each share edges with 4 Bi, and corners with 2 Bi, 2 Co and 2 Fe (Fe–O–Fe 137 to 146°).", "Started from a learned potential's guess instead, DFT relaxes the crystal into another form, which isn't clearly lower.", "Another structure of this formula, one from the Materials Project in space group P1 too but with its atoms arranged differently, lies 8 meV per atom above the crystal.", "Occupations of the d shells' natural orbitals, out of 1 for each spin, with U = 2.3 eV on Co and 2.5 eV on Fe: Co, majority 1.00 × 2, 0.99 × 3 and minority 0.99, 0.33, 0.25 × 2, 0.20; Fe1, majority 1.00, 0.99 × 4 and minority 0.25, 0.23, 0.17, 0.15, 0.08; Fe3, majority 1.00, 0.99 × 4 and minority 0.25, 0.23, 0.16 × 2, 0.07; Fe2, majority 1.00, 0.99 × 4 and minority 0.25, 0.23, 0.16 × 2, 0.07.", "The electrons with a U may settle in several states, and this is the lowest that a search found in this cell.", "Whether the band gap is direct is left open, since the calculated cell, of 40 atoms, is nearly 8 copies of a smaller one, whose bands it folds together.", "Its band edges weren't searched for again with spin–orbit coupling, so its gap with that may be too wide."]}, "run_times": {"relaxation_and_ground_state": ["The learned potential PET-OMat, first guess at the structure, which DFT may not use (20 atoms): 12 s on 4 vCPUs (AMD EPYC).", "r²SCAN+U single point, 107 runs (spin-polarised): from 11 s (40 atoms, 12 k-points, light settings) to 1.8 min (40 atoms, 84 k-points) on 16 vCPUs (AMD EPYC), summing to 46 min.", "r²SCAN+U single point, 16 runs (20 atoms, light settings): from 16 s (24 k-points) to 36 s (24 k-points, spin-polarised) on 4 vCPUs (AMD EPYC), summing to 7.9 min.", "r²SCAN+U search for the lowest filling of the orbitals, 3 runs (20 atoms, 12 k-points, spin-polarised, light settings): 45 s to 6.7 min each on 4 vCPUs (AMD EPYC), summing to 11 min.", "r²SCAN+U search for the lowest filling of the orbitals (40 atoms, 8 k-points, spin-polarised, light settings): 47 s on 16 vCPUs (AMD EPYC).", "r²SCAN+U relaxation, 7 runs (spin-polarised): from 25 s (20 atoms, 48 k-points, 2 steps) to 2.3 min (20 atoms, 96 k-points, 14 steps) on 16 vCPUs (AMD EPYC), summing to 7.6 min.", "r²SCAN+U single point with band energies, 3 runs (40 atoms, spin-polarised): from 24 s (12 k-points, bands at 11 k-points) to 2.9 min (84 k-points, bands at 52 k-points) on 16 vCPUs (AMD EPYC), summing to 6.0 min.", "r²SCAN+U+SOC single point with band energies (40 atoms, 12 k-points, bands at 11 k-points): 1.7 min on 16 vCPUs (AMD EPYC).", "Together these used 18 vCPU-hours."]}}